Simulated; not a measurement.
{"formula": "GeTe", "space_group": "R3m", "property": "a dopant's or impurity's charge states, levels and formation energy", "of": {"defect": "Hf on Ge's site"}, "series": ["Guests on Ge's site in GeTe (R3m)", "Hf on Ge's site in different crystals"], "results": {"r²SCAN+rVV10": {"method": {"name": "r²SCAN+rVV10 supercell at one k-point, searched from several starting structures in PBEsol, corrected for its size, and set against HSE06's band edges, with the energies of the states that are stable or nearly so from a larger supercell of 100 atoms at four k-points", "program": "VASP 6.6.1 for the supercells and the alignment of the band edges, and our DFT code for the host's permittivities, gap in HSE06 and competing phases, with our own scripts for the search, the relaxations and the size correction", "known_error": "As it's run here, against 33 measured levels of 4d and 5d metals on a site (21 in Si or Ge), this method was 0.18 eV off on average, or 14% of the gap (35% at worst), and mostly too high, where guessing mid-gap is 26% off. Any that it didn't find in the gap (5) count as at its edge. That passed our mark. For impurities of all sorts it missed our pass mark in Ge, since it lacked over a fifth of the levels and it often mistook the change from one guest to another: 29 levels were 24% of the gap off on average, and mostly too high. The tests of the method as it's run here weren't blind: the calculation, and our rules for which values count, were refined after results on those cases had been seen, though nothing was fitted to them. Formation energies were checked only for 8 interstitial 3d metals in Si, and were 0.43 eV (16%) from measured ones on average, and mostly too low.", "formation_energies": "They are VASP's, all shifted by under 0.01 eV, which is our DFT code's difference from it on single points at a charge of +2, each with its own elements. That is because VASP's PAW files here are lighter."}, "values": {"host_band_gap_in_HSE06_eV": 0.72, "stable_charges": [2, 1, 0], "further_charges_may_be_stable": true, "transition_levels": [{"charges": "+2/+1", "rests_on": "a hydrogen-like model with r²SCAN's band mass", "above_valence_band_eV": 0.72, "below_conduction_band_eV": 0.0, "kind": "shallow donor"}, {"charges": "+1/0", "rests_on": "a hydrogen-like model with r²SCAN's band mass", "above_valence_band_eV": 0.72, "below_conduction_band_eV": 0.0, "kind": "shallow donor"}], "formation_energy_with_fermi_level_at_valence_band_top_eV": {"+2": 1.22, "+1": 1.93, "0": 2.65}, "formation_energy_with_fermi_level_in_mid_gap_eV": 1.94, "growth_for_these_energies": {"favours_the_defect": "most", "chemical_potentials_from_elements_at_0_K_eV": {"Hf": -2.86, "Ge": 0.0}, "in_equilibrium_with": ["elemental Ge", "solid HfGeTe₄ from the Materials Project"]}}, "bader_charges": {"method": "Bader's partition of r²SCAN+rVV10's density in our DFT code, on VASP's structures and spins, in units of e. They are usually much smaller than formal charges.", "by_the_cell's_charge": {"+2": {"guest": 1.81, "atom_that_it_replaces": 0.39, "nearest_neighbours": [{"element": "Te", "count": 6, "mean_charge": -0.54, "in_the_perfect_crystal": -0.39}]}}}, "second_code": {"method": "Our DFT code repeated the stable states in r²SCAN+rVV10 as single points on VASP's structures and spins, with its own PAW files and its own energies of the elements. It then searched each for a lower electronic state, with the spin free and the atoms held. The structures, the band edges, any change in a larger supercell and any hydrogen-like estimate are taken from the first calculation, so those aren't checked.", "formation_energy_from_the_elements_in_mid_gap": {"VASP_eV": -0.93, "dft_eV": -0.92, "difference_as_percent": 0.1}, "search_by_charge": {"+2": "It found no state more than 0.05 eV lower."}}}, "HSE06": {"method": {"name": "HSE06 supercell at one k-point, with the atoms relaxed from where r²SCAN+rVV10 left them after a search in PBEsol, and corrected for its size, with r²SCAN+rVV10's changes of energy in a larger supercell of 100 atoms at four k-points", "program": "Our DFT code, after the semilocal runs in VASP 6.6.1, with our own scripts for the search, the relaxations and the size correction", "known_error": "As it's run here, against 33 measured levels of 4d and 5d metals on a site (21 in Si or Ge), this method was 0.12 eV off on average, or 10% of the gap (32% at worst), and mostly too high, where guessing mid-gap is 26% off. Any that it didn't find in the gap (6) count as at its edge. That passed our mark. For impurities of all sorts it missed our pass mark in Ge, since it lacked over a fifth of the levels and it often mistook the change from one guest to another: 30 levels were 24% of the gap off on average, and mostly too high. The tests of the method as it's run here weren't blind: the calculation, and our rules for which values count, were refined after results on those cases had been seen, though nothing was fitted to them."}, "values": {"host_band_gap_eV": 0.72, "stable_charges": [2, 1, 0], "further_charges_may_be_stable": true, "transition_levels": [{"charges": "+2/+1", "rests_on": "a hydrogen-like model with r²SCAN's band mass", "above_valence_band_eV": 0.72, "below_conduction_band_eV": 0.0, "kind": "shallow donor"}, {"charges": "+1/0", "rests_on": "a hydrogen-like model with r²SCAN's band mass", "above_valence_band_eV": 0.72, "below_conduction_band_eV": 0.0, "kind": "shallow donor"}]}}, "DD-RSH-CAM": {"method": {"name": "DD-RSH-CAM supercell at one k-point, with the atoms relaxed from where r²SCAN+rVV10 left them after a search in PBEsol, and corrected for its size, with r²SCAN+rVV10's changes of energy in a larger supercell of 100 atoms at four k-points", "program": "Our DFT code, after the semilocal runs in VASP 6.6.1, with our own scripts for the search, the relaxations and the size correction", "known_error": "As it's run here, against 31 measured levels of 4d and 5d metals on a site (21 in Si or Ge), this method was 0.17 eV off on average, or 13% of the gap (32% at worst), and mostly too high, where guessing mid-gap is 25% off. Any that it didn't find in the gap (6) count as at its edge. That passed our mark. It gave no value for 2 more. For impurities of all sorts it missed our pass mark in Ge, since it lacked over a fifth of the levels and it often mistook the change from one guest to another: 30 levels were 23% of the gap off on average, and mostly too high. The tests of the method as it's run here weren't blind: the calculation, and our rules for which values count, were refined after results on those cases had been seen, though nothing was fitted to them."}, "values": {"host_band_gap_eV": 0.54, "stable_charges": [2, 1, 0], "further_charges_may_be_stable": true, "transition_levels": [{"charges": "+2/+1", "rests_on": "a hydrogen-like model with r²SCAN's band mass", "above_valence_band_eV": 0.54, "below_conduction_band_eV": 0.0, "kind": "shallow donor"}, {"charges": "+1/0", "rests_on": "a hydrogen-like model with r²SCAN's band mass", "above_valence_band_eV": 0.54, "below_conduction_band_eV": 0.0, "kind": "shallow donor"}]}}}, "agreement": "The functionals r²SCAN+rVV10, HSE06 and DD-RSH-CAM agree that this defect can turn positive (a donor level), and that it is stable at a charge of +2, +1 and 0. A level counts here however deep it is, and needn't dope the crystal. Further charges may be stable in each. Of the levels that can be compared, (+2/+1) differs most: r²SCAN+rVV10, HSE06 and DD-RSH-CAM make it shallow by the same hydrogen-like model, and differ by under 1% of the gap. These results aren't independent: the hybrids start from r²SCAN+rVV10's structures and spins, or from each other's, and try no other charge, and r²SCAN+rVV10 takes HSE06's band edges.", "formation_energy_from_the_elements_in_mid_gap": {"about": "The guest comes from its element at 0 K, and any atom that it replaces returns to its own, so no compound limits their chemical potentials. The Fermi level is in the middle of HSE06's gap, and each method has its own lowest charge there. The elements have r²SCAN's structures and magnetic orders in each method, but for weak moments and moves worth under 0.05 eV, and any change that r²SCAN found in a larger supercell is added in each. Unless it's noted otherwise, the r²SCAN and rev-vdW-DF2 values are VASP's, shifted by our DFT code's difference from it on single points in r²SCAN. The HSE06 value comes from the same code and supercells as its levels, with no dispersion forces. The rev-vdW-DF2 value comes from single points in VASP on r²SCAN's structures and spins, at each charge within 0.5 eV of the lowest in r²SCAN. HSE06's and rev-vdW-DF2's formation energies haven't been checked against measurements. HSE06's value rests on elemental Hf, and a hybrid is poorly suited to a metal with partly filled d bands.", "r²SCAN+rVV10": {"program": "VASP, shifted towards our DFT code", "charge": 2, "energy_eV": -0.92}, "HSE06": {"program": "our DFT code", "charge": 2, "energy_eV": -0.98, "by_charge_with_fermi_level_at_valence_band_top_eV": {"+2": -1.7}}, "rev-vdW-DF2": {"program": "VASP, shifted towards our DFT code", "charge": 2, "energy_eV": -0.48}, "agreement": {"on_the_sign": "they agree", "spread_eV": 0.5, "spread_as_percent_of_the_mean_size": 63}}, "explaining_quantities": {"about": "These are for the first supercell, and the charges that came out stable, except those whose energy is only an estimate. Each functional relaxes from the last one's structure, and stops once it's predicted to gain under 8 meV more (16 in r²SCAN, after its first step), so distances may be a few hundredths of an Å off its own minimum, or still the last one's. One k-point can split bonds that should be equal, by as much as 6% for a soft centre in a narrow gap, and so a splitting of that size doesn't show a real distortion. A guest's move off its site may be false too. Orbitals are Kohn–Sham ones at the supercell's one k-point, which misses the band edges, and count from that functional's own valence-band top with no correction for the cell's charge, so they aren't transition levels. The nearest atoms needn't all be bonded.", "host_band_edges_on_r²SCAN+rVV10's_structure_with_the_mean_potentials_aligned": {"r²SCAN+rVV10": {"valence_band_top_eV": 0.0, "conduction_band_bottom_eV": 0.52}, "HSE06": {"valence_band_top_eV": -0.11, "conduction_band_bottom_eV": 0.61}}, "host_static_permittivity_in_r²SCAN_principal_values": [39.2, 105.8, 105.8], "r²SCAN+rVV10": {"moments_and_shares": "within VASP's atomic spheres", "nearest_atoms_of_the_replaced_atom_Å": {"Te": [2.8, 2.86, 2.86, 3.17, 3.18, 3.23]}, "by_charge": {"+2": {"nearest_atoms_Å": {"Te": [2.91, 2.91, 2.92, 2.92, 2.92, 2.95]}, "guest_off_its_site_Å": 0.42, "largest_move_of_a_host_atom_Å": 0.24, "the_cell's_moment_μB": 0, "highest_filled_orbital": {"eV": -0.52, "percent_on_the_guest": 3}, "lowest_empty_orbital": {"eV": 0.75, "percent_on_the_guest": 10}}}}, "HSE06": {"moments_and_shares": "Hirshfeld's and Voronoi's, in our DFT code", "nearest_atoms_of_the_replaced_atom_Å": {"Te": [2.8, 2.86, 2.86, 3.18, 3.18, 3.23]}, "by_charge": {"+2": {"nearest_atoms_Å": {"Te": [2.9, 2.91, 2.91, 2.92, 2.92, 2.94]}, "guest_off_its_site_Å": 0.43, "largest_move_of_a_host_atom_Å": 0.27, "the_cell's_moment_μB": 0, "highest_filled_orbital": {"eV": -0.59, "percent_on_the_guest": 2}, "lowest_empty_orbital": {"eV": 1.03, "percent_on_the_guest": 4}}}}, "DD-RSH-CAM": {"moments_and_shares": "Hirshfeld's and Voronoi's, in our DFT code", "nearest_atoms_of_the_replaced_atom_Å": {"Te": [2.81, 2.87, 2.87, 3.17, 3.17, 3.22]}, "by_charge": {"+2": {"nearest_atoms_Å": {"Te": [2.89, 2.89, 2.91, 2.92, 2.93, 2.94]}, "guest_off_its_site_Å": 0.39, "largest_move_of_a_host_atom_Å": 0.25, "the_cell's_moment_μB": 0, "highest_filled_orbital": {"eV": -0.58, "percent_on_the_guest": 2}, "lowest_empty_orbital": {"eV": 0.83, "percent_on_the_guest": 5}}}}}, "structure": {"host": {"relaxed_in": "r²SCAN+rVV10", "relaxed_by": "our DFT code", "cell": {"a": 4.171, "c": 10.808}, "sites": [["Ge", "3a", 0, 0, 0], ["Te", "3a", 0, 0, 0.4678]], "starting_structure": "a calculated one from the Materials Project"}, "defect_in_r²SCAN+rVV10": {"supercell_vectors_Å": [[0.0, 0.0, -10.808], [10.428, 6.021, -3.603], [0.0, -12.042, -3.603]], "the_16_nearest_atoms_from_the_guest_by_charge_Å": {"+2": [["Te", 2.04, 1.19, -1.69], ["Te", -0.02, -2.4, -1.65], ["Te", 2.03, -1.15, 1.76], ["Te", -2.09, 1.19, -1.65], ["Te", 0.02, 2.33, 1.76], ["Te", -2.0, -1.15, 1.84], ["Ge", 2.03, -1.22, -3.2], ["Ge", -0.05, 2.39, -3.2], ["Ge", -2.14, -1.23, -3.23], ["Ge", 4.16, 0.0, 0.39], ["Ge", 2.08, 3.61, 0.39], ["Ge", 2.03, -3.65, 0.4], ["Ge", -2.15, 3.58, 0.4], ["Ge", -2.11, -3.64, 0.41], ["Ge", -4.21, 0.0, 0.41], ["Ge", 2.05, 1.19, 4.06]]}}}, "notes": {"on all the methods": ["Charges from +2 to 0 were calculated, in a supercell of 50 atoms whose images lie 10.8 Å apart. There, at one mean-value k-point, away from Γ, VASP relaxed 38 defect structures with PBEsol, and then, with r²SCAN+rVV10, the best at each charge that the defect held. A relaxation stops, often at its first step in the second functional, once it is predicted to gain under 4 meV more in the first or 8 meV in the second (16 after its first step), and that gain is counted. One that runs out of steps may have up to 50 meV left. The size correction (after Kumagai and Oba) uses a static permittivity of 39 to 106 by axis. Of the structures in PBEsol, 20 began from random distortions, at charges of +2, +1 and 0. Where PBEsol left other forms near the best there, the lowest few were relaxed in r²SCAN+rVV10 too. Last, three in PBEsol began from the best structure of a nearby charge. That stage, with its finds carried to nearby charges, lowered the first supercell's own state by 0.29 eV at +1 and 0.63 eV at 0.", "Only the nearest neighbours are listed, so longer bonds may be left out.", "Every value leaves out spin–orbit coupling, which in r²SCAN+rVV10 narrows the host's gap by 0.10 eV (20%). It is strong in the 5d shell of Hf, so any level or spin that involves that shell is less sure.", "The host was relaxed with its symmetry kept. On a coarser k-mesh that both codes took, VASP's gap with the supercell's PAW files differs from our DFT code's in HSE06 by −0.020 eV (−2.7%), and in DD-RSH-CAM by +0.030 eV (+5.5%).", "DD-RSH-CAM's share of exact exchange comes from the electronic permittivity in r²SCAN, and wasn't made self-consistent. Fitted to the screening in the random-phase approximation on r²SCAN's bands, its inverse range is 1.21 Å⁻¹.", "The search can still miss a lower structure. In 91 settled defects of a random sample, twelve further random starting structures at each charge that they held lowered the least energy at some Fermi level by over 0.1 eV in 11, in r²SCAN's first supercell. The median of those falls was 0.4 eV (17% of the gap), and the largest 1.9 eV. Counting unstable charges too, 27 of 424 states fell by over 0.1 eV. This record's values include no such further random structures.", "At a charge of +1, the stage with random starts replaced the search's earlier state, for a gain of under 0.5 eV. That earlier state didn't go on to any larger supercell or hybrid, where it could be the lower. ", "To scale any error here, 0.1 eV is 14% of this crystal's gap in HSE06. The tests and other runs of ours that the methods' notes cite mostly used earlier builds of the programs."], "on r²SCAN+rVV10": ["Aligned by the mean electrostatic potential, HSE06's valence-band top lies 0.11 eV below r²SCAN+rVV10's, and its conduction-band bottom 0.09 eV above r²SCAN+rVV10's, whose gap is 0.52 eV with the supercell's settings. Unless it is said below, a deep level stays put while those edges move, so its depth changes by that edge's shift.", "With r²SCAN+rVV10, VASP also relaxed the states that are stable or nearly so in a larger supercell, of 100 atoms whose images lie 14.0 Å apart, and corrected them likewise. That changed their energies by −0.19 eV at +2, +0.25 eV at +1 and +0.30 eV at 0. In that cell they and the perfect crystal were last relaxed with four k-points in place of one, which by itself changed their energies by up to 0.07 eV, except that a state with a trapped or a widely spread carrier kept one, and takes that change from a state without it. One k-point had distorted the perfect crystal there, by 0.06 Å (root mean square), which the four undid. The first supercell keeps such a distortion, of 0.04 Å in r²SCAN+rVV10, so its structures are less sure. The results include those changes, while the structures are the first cell's. Any other charge takes the change of the nearest one that was repeated. Counting from the valence-band top, the first cell alone gave (+2/+1) at 0.54 eV; (+1/0) at 0.54 eV. A still larger cell might move the formation energy by up to as much again, either way.", "The level (+2/+1) is shallow: no deeper state of its electron was found by a search that began in PBEsol, and a hydrogen-like model with a calculated band mass of 0.19 free-electron masses binds it by under 0.01 eV. The level (+1/0) is shallow: no deeper state of its electron was found by a search that began in PBEsol, and a hydrogen-like model with a calculated band mass of 0.19 free-electron masses binds it by under 0.01 eV.", "At a charge of +2, it has 6 Te at 2.91 to 2.95 Å, where Ge had 6 Te at 2.81 to 3.23 Å, and lies 0.4 Å off the site.", "At a charge of 0 it or the atoms near it can rearrange, but the best such structure that was found misses being stable by 0.14 eV where it comes nearest: it has 4 Te at 2.75 to 2.88 Å and 3 Ge at 2.76 to 2.79 Å, where Ge had 6 Te at 2.81 to 3.23 Å (of which 3 Te are now 5.34 to 5.38 Å away), and lies 2.8 Å off the site.", "Where Hf has a partly filled d or f shell, its levels are less sure, since r²SCAN misplaces such a shell. No run was made at a negative charge, since the search stops where PBEsol shows no level of the defect's own for more electrons, so such a state isn't ruled out.", "The chemical potentials rest on energies at 0 K in r²SCAN+rVV10, by our DFT code, of the elements, the host and any competing phases, each relaxed within its symmetry and searched for lower magnetic states in small cells. Those phases were picked from lists of known and predicted crystals by earlier calculations and learned potentials' estimates, so one may have been missed. Unmeasured cells that seem to be only the host with a little of the guest weren't counted."], "on HSE06": ["Our DFT code then relaxed the perfect cell and three of the defect's structures in HSE06, on the same lattice but without dispersion forces. The perfect cell's atoms moved by up to 0.01 Å, which gained 0.01 eV, and the defect's structures were given the same moves beforehand. The valence-band top and the gap of 0.72 eV are HSE06's by our DFT code for the crystal's own cell, whose atoms were relaxed likewise, but on a k-mesh and with its symmetry kept. That hardly changed the gap.", "At each structure's end our DFT code searched for a lower electronic state, with the net spin free. The atoms were held in that search, so it can miss a state that is lower only once they have moved. For the states that count it found none more than 0.03 eV lower.", "With r²SCAN+rVV10, VASP also relaxed the states that are stable or nearly so in a larger supercell, of 100 atoms whose images lie 14.0 Å apart, and corrected them likewise. That changed their energies by −0.19 eV at +2, +0.25 eV at +1 and +0.30 eV at 0. In that cell they and the perfect crystal were last relaxed with four k-points in place of one, which by itself changed their energies by up to 0.07 eV, except that a state with a trapped or a widely spread carrier kept one, and takes that change from a state without it. One k-point had distorted the perfect crystal there, by 0.06 Å (root mean square), which the four undid. The first supercell keeps such a distortion, of 0.04 Å in r²SCAN+rVV10, so its structures are less sure. HSE06 wasn't run in that cell, and its energies at those charges are given the same changes. Any other charge takes the change of the nearest one that was repeated.", "As the Fermi level rises through the gap, the defect's charge goes from +2 to +1, then 0. (+2/+1) is shallow: no deeper state of its electron was found, and a hydrogen-like model with a calculated band mass of 0.19 free-electron masses binds it by under 0.01 eV. (+1/0) is shallow: no deeper state of its electron was found, and a hydrogen-like model with a calculated band mass of 0.19 free-electron masses binds it by under 0.01 eV. No negative state was found to be stable in the gap.", "Counting from the valence-band top, the study from r²SCAN+rVV10's energies, in the same gap, has (+2/+1) shallow, under 0.01 eV from the conduction-band bottom by a hydrogen-like model; (+1/0) shallow, under 0.01 eV from the conduction-band bottom by a hydrogen-like model.", "At a charge of +2, it has 6 Te at 2.90 to 2.94 Å, where Ge had 6 Te at 2.81 to 3.24 Å, and lies 0.4 Å off the site.", "At a charge of 0 it can rearrange, but the best such structure that was found misses being stable by 0.08 eV where it comes nearest: it has 4 Te at 2.72 to 2.89 Å and 3 Ge at 2.77 to 2.80 Å, where Ge had 6 Te at 2.81 to 3.24 Å (of which 3 Te are now 5.38 to 5.43 Å away), and lies 2.8 Å off the site.", "The defect's own relaxation in HSE06 gained 0.02 eV at +2, 0.03 eV at +1 and 0.03 eV at 0.", "Where Hf has a partly filled d or f shell, its levels are less sure, since its starting structures and spins come from semilocal functionals, and a hybrid too can misplace such a shell. No run was made at a negative charge, since the search stops where PBEsol shows no level of the defect's own for more electrons, so such a state isn't ruled out.", "A shallow level's depth isn't the hybrid's own, since the model takes the mass and permittivity that the study in r²SCAN used."], "on DD-RSH-CAM": ["Our DFT code then relaxed the perfect cell and three of the defect's structures in DD-RSH-CAM, on the same lattice but without dispersion forces. The perfect cell's atoms moved by up to 0.01 Å, which gained 0.01 eV, and the defect's structures were given the same moves beforehand. The valence-band top and the gap of 0.54 eV are DD-RSH-CAM's by our DFT code for the crystal's own cell, whose atoms were relaxed likewise, but on a k-mesh and with its symmetry kept. That narrowed the gap by 0.01 eV. DD-RSH-CAM's share of exact exchange falls from 100% at short range to 3% at long range, which is the inverse of the crystal's electronic permittivity, and is half way between at 0.4 Å.", "At each structure's end our DFT code searched for a lower electronic state, with the net spin free. The atoms were held in that search, so it can miss a state that is lower only once they have moved. For the states that count it found none more than 0.03 eV lower.", "With r²SCAN+rVV10, VASP also relaxed the states that are stable or nearly so in a larger supercell, of 100 atoms whose images lie 14.0 Å apart, and corrected them likewise. That changed their energies by −0.19 eV at +2, +0.25 eV at +1 and +0.30 eV at 0. In that cell they and the perfect crystal were last relaxed with four k-points in place of one, which by itself changed their energies by up to 0.07 eV, except that a state with a trapped or a widely spread carrier kept one, and takes that change from a state without it. One k-point had distorted the perfect crystal there, by 0.06 Å (root mean square), which the four undid. The first supercell keeps such a distortion, of 0.04 Å in r²SCAN+rVV10, so its structures are less sure. DD-RSH-CAM wasn't run in that cell, and its energies at those charges are given the same changes. Any other charge takes the change of the nearest one that was repeated.", "As the Fermi level rises through the gap, the defect's charge goes from +2 to +1, then 0. (+2/+1) is shallow: no deeper state of its electron was found, and a hydrogen-like model with a calculated band mass of 0.19 free-electron masses binds it by under 0.01 eV. (+1/0) is shallow: no deeper state of its electron was found, and a hydrogen-like model with a calculated band mass of 0.19 free-electron masses binds it by under 0.01 eV. No negative state was found to be stable in the gap.", "Counting from the valence-band top, the study from r²SCAN+rVV10's energies, in HSE06's gap of 0.7 eV, has (+2/+1) shallow, under 0.01 eV from the conduction-band bottom by a hydrogen-like model; (+1/0) shallow, under 0.01 eV from the conduction-band bottom by a hydrogen-like model.", "At a charge of +2, it has 6 Te at 2.89 to 2.94 Å, where Ge had 6 Te at 2.82 to 3.22 Å, and lies 0.4 Å off the site.", "At a charge of 0 it can rearrange, but the best such structure that was found misses being stable by 0.17 eV where it comes nearest: it has 4 Te at 2.73 to 2.89 Å and 3 Ge at 2.77 to 2.80 Å, where Ge had 6 Te at 2.82 to 3.22 Å (of which 3 Te are now 5.37 to 5.41 Å away), and lies 2.8 Å off the site.", "The defect's own relaxation in DD-RSH-CAM gained 0.01 eV at +2, 0.03 eV at +1 and 0.03 eV at 0.", "Where Hf has a partly filled d or f shell, its levels are less sure, since its starting structures and spins come from semilocal functionals, and a hybrid too can misplace such a shell. No run was made at a negative charge, since the search stops where PBEsol shows no level of the defect's own for more electrons, so such a state isn't ruled out.", "A shallow level's depth isn't the hybrid's own, since the model takes the mass and permittivity that the study in r²SCAN used."]}, "run_times": ["HSE06 single point, with a search for lower states, in our DFT code (50 atoms): 167 s on 8 vCPUs (AMD EPYC).", "HSE06 relaxation, with a search for lower states, in our DFT code, 4 runs (50 atoms): 144 to 757 s each on 8 vCPUs (AMD EPYC, Intel Xeon).", "HSE06 band edges of the host in our DFT code (2 atoms): 6 s on 16 vCPUs (AMD EPYC).", "HSE06 relaxation of the host's own cell in our DFT code (2 atoms): 12 s on 8 vCPUs (AMD EPYC).", "HSE06 band edges of the host in our DFT code (2 atoms): 37 s on 8 vCPUs (Intel Xeon).", "DD-RSH-CAM single point, with a search for lower states, in our DFT code (50 atoms): 220 s on 8 vCPUs (AMD EPYC).", "DD-RSH-CAM relaxation, with a search for lower states, in our DFT code, 4 runs (50 atoms): 124 to 718 s each on 8 vCPUs (AMD EPYC, Intel Xeon).", "DD-RSH-CAM band edges of the host in our DFT code (2 atoms): 9 s on 16 vCPUs (AMD EPYC).", "DD-RSH-CAM relaxation of the host's own cell in our DFT code (2 atoms): 9 s on 8 vCPUs (AMD EPYC).", "DD-RSH-CAM band edges of the host in our DFT code (2 atoms): 42 s on 8 vCPUs (Intel Xeon).", "HSE06 single point of a reference in our DFT code, 2 runs (2 atoms): 16 to 21 s each on 8 vCPUs (AMD EPYC).", "r²SCAN+rVV10 single point, with a search for lower states, in our DFT code, 2 runs (50 atoms): 57 to 101 s each on 8 vCPUs (AMD EPYC, Intel Xeon).", "r²SCAN+rVV10 single point of a reference in our DFT code, 2 runs (2 atoms): 5 s each on 8 vCPUs (AMD EPYC, Intel Xeon)."]}